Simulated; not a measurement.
{"formula": "C4H16I4N2O2Pb", "space_group": "P2_1/c", "property": "surface energy and band edges", "of": {"face": "(0 1 0)", "termination": "H, with HI at 0.69 Å beneath it as cut"}, "method": {"name": "r²SCAN+rVV10 on a slab, with HSE06 for the band edges that are marked so", "program": "dft", "known_error": "In our tests on ten faces, ionisation energies were on average 0.4 eV off in HSE06 and 0.8 in r²SCAN, and up to 1.1 and 1.7 too low (MgO), and seven faces' affinities 0.3 and 0.4 eV off on average, and up to 0.9 and 1.2; the surface energy is untested."}, "notes": ["Layers, chains or molecules can stay where the learned potential left them, with forces under the limit, so the outer atoms' moves are unsure.", "The cut isn't flat, but goes round some atoms.", "The cut breaks 2.3 Pb–I (3.23 Å) bonds per nm², besides 2.3 H–I (2.65 Å) contacts, for the two new faces together.", "The slab is bare and stoichiometric. A learned potential (PET-OMat) chose its cut and starting positions, from which r²SCAN+rVV10 relaxed it, with its middle held. A reconstruction may have been missed.", "The remaining notes are on the crystal's structure and ground state.", "The gap in r²SCAN+rVV10 is typically 20 to 30% too narrow, by our tests.", "With spin–orbit coupling a gap in r²SCAN+rVV10 is usually too narrow, so it needn't be nearer the real one than the gap without."], "caution": "Some of these results are doubtful; see the notes after them.", "structure": {"cell": {"a": 10.097, "b": 8.972, "c": 8.88, "beta": 100.34}, "sites": [["N", "4e", 0.2829, 0.0763, 0.4768], ["H", "4e", 0.2064, 0.0097, 0.4215], ["H", "4e", 0.2507, 0.1854, 0.4734], ["H", "4e", 0.2497, 0.0579, 0.7033], ["H", "4e", 0.2617, 0.6973, 0.1034], ["H", "4e", 0.3624, 0.0737, 0.4187], ["H", "4e", 0.3881, 0.6671, 0.2667], ["H", "4e", 0.4189, 0.0928, 0.6832], ["H", "4e", 0.4555, 0.7241, 0.5426], ["Pb", "2a", 0, 0, 0], ["C", "4e", 0.3283, 0.029, 0.639], ["C", "4e", 0.3543, 0.6359, 0.1468], ["O", "4e", 0.4543, 0.6685, 0.0565], ["I", "4e", 0.0237, 0.6998, 0.8058], ["I", "4e", 0.3188, 0.0415, 0.0733]], "relaxed_in": "r²SCAN+rVV10", "starting_structure": "a measured one from the Crystallography Open Database", "slab": {"atoms": 174, "thickness_A": 26.9, "surface_cell": {"a": 8.88, "b": 10.1, "gamma": 79.7}}}, "values": {"surface_energy_J_per_m2": 0.23, "ionisation_energy_eV": 5.66, "electron_affinity_eV": 3.38, "ionisation_energy_hse06_eV": 5.86, "electron_affinity_hse06_eV": 3.29, "gap_at_face_eV": 2.28, "tensile_surface_stress_averaged_over_directions_N_per_m": 0.1, "outer_atoms_move_out_from_slab_middle_A": {"H": -1.0}}, "ground_state": {"method": "r²SCAN+rVV10", "program": "dft", "energy_above_hull_meV_per_atom": 86, "magnetic_order": "none"}, "notes_on_the_results": {"notes": ["Relaxing moves H atoms by up to 1.7 Å, so the values are of a face that has rearranged, and may no longer end as it was cut.", "The values leave out spin–orbit coupling, which takes the crystal's gap from 2.28 to 1.39 eV, and can move both band edges.", "The remaining notes are on the crystal's structure and ground state.", "The ground state's band edges weren't searched for again with spin–orbit coupling, so its gap with that may be too wide."]}, "run_times": {"this_property": ["The learned potential PET-OMat, first guess at the structure, which DFT may not use (58 atoms): 24 s on 4 vCPUs (AMD EPYC).", "The learned potential PET-OMat, screening and relaxations of candidate slabs, 4 runs: from 5.8 min (at most 128 atoms, 1 face) to 18 min (at most 128 atoms, 8 faces) on 16 vCPUs (AMD EPYC), summing to 48 min.", "r²SCAN+rVV10 relaxation in a fixed cell, 8 runs (4 k-points, cell with vacuum): from 73 s (116 atoms, 13 steps) to 8.5 min (174 atoms, 16 steps) on 16 vCPUs, summing to 30 min.", "r²SCAN+rVV10 single point, 15 runs: from 11 s (58 atoms, 3×3×3 k-mesh) to 2.2 min (174 atoms, 6 k-points, cell with vacuum) on 16 vCPUs, summing to 14 min.", "r²SCAN+rVV10 single point with band energies, 6 runs: from 8 s (58 atoms, 18 k-points, bands at 1 k-point) to 6.2 min (174 atoms, 6 k-points, bands at 17 k-points, cell with vacuum) on 16 vCPUs, summing to 16 min.", "HSE06 single point with band energies (58 atoms, 12 k-points, bands at 2 k-points): 65 s on 32 vCPUs (Intel Xeon).", "HSE06 single point, 4 runs (116 atoms, 4 k-points, cell with vacuum): 2.3 to 5.1 min each on 16 vCPUs (Intel Xeon), summing to 16 min.", "Together these used 33 vCPU-hours.", "These runs were for 4 cuts of its faces together."]}}